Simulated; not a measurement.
{"formula": "YCu2Ga3", "space_group": "P6/mmm", "property": "Bader charges", "method": {"name": "r²SCAN, with Bader's analysis of the density", "program": "our DFT code", "known_error": "In our tests on over 100 crystals, our DFT code's and VASP's mean charges of an element differed by 0.01 e in the median, and by about 0.3 e at most, in perchlorates, where our DFT code's match a calculation with all the electrons."}, "notes": ["A Bader charge is not an oxidation state: in a salt it's usually smaller, and in an alloy it also counts how the atoms share the space.", "Our own script averages the atoms' charges, and gives any maximum of the density on a bond between two like atoms of a non-metal or metalloid to those atoms.", "Electrons between the atoms, as in an electride, count as an atom's unless the density has a maximum there."], "structure": {"cell": {"a": 5.269, "c": 4.025}, "sites": [["Y", "1a", 0, 0, 0], ["Cu", "2c", "1/3", "2/3", 0], ["Ga", "3g", 0.5, 0, 0.5]], "relaxed_in": "r²SCAN", "starting_structure": "a calculated one from the Alexandria database"}, "values": {"mean_charges_e": {"Y": 1.65, "Cu": -0.42, "Ga": -0.27}, "mean_basin_volumes_Å3": {"Y": 16.2, "Cu": 14.6, "Ga": 17.1}}, "ground_state": {"method": "r²SCAN", "program": "our DFT code", "energy_above_hull_meV_per_atom": 48, "magnetic_order": "none"}, "notes_on_the_results": {"notes": ["The remaining notes are on the crystal's structure and ground state.", "Another structure of this formula, one from Alexandria in space group C2/m, lies 14 meV per atom below the crystal."]}, "run_times": {"this_property": ["Our DFT code, r²SCAN single point with Bader charges (6 atoms, 1,200 k-points): 26 s on 4 vCPUs (Intel Xeon)."]}}